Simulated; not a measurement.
{"property": "XPS core-level shifts at a defect", "host": "zinc-blende GaAs", "formula": "GaAs", "space_group": "F-43m", "defect": "B on a site of Ga next to a vacancy of As", "symbol": "B_Ga–v_As(+1)", "charge": 1, "series": ["Core-level shifts of the host's atoms around a guest on a site of Ga next to a vacancy of As in zinc-blende GaAs"], "method": "Every value is calculated by DFT, and not measured, in the plane-wave PAW program VASP 6.6.1. The cell has 216 sites, on a lattice from r²SCAN in our DFT code, with one mean-value k-point, a cutoff of 410 eV, a finer grid for the density than usual and the PAW files As_GW, B_GW and Ga_GW. The Ga that gets a hole has Ga_d_GW instead, whose d shell is in the valence, both with the hole and without, but not in the relaxation or the table of atoms. The start is the lowest state of this charge in an earlier search of many sites, shapes and spins, in r²SCAN and HSE06. Its relaxation is in the meta-GGA r²SCAN, as a closed shell. That state's bonds, charges and core levels are used to choose at most three atoms, within 5.5 Å of the defect. On that structure, r²SCAN, the screened hybrid HSE06 and the GGA PBEsol give each one's binding energy as the difference of two total energies (ΔSCF), without and with a whole core hole. Its electron leaves the cell, the valence electrons relax, and the atoms and the other core electrons are held. The hole has no spin, and there is no spin–orbit coupling. Such an energy holds a constant of the PAW file, so only its shift is given, from a reference in the same supercell. Our own code aligns each cell with the perfect one by its far atoms' core levels, and takes out the potential of a charged defect's images, as Kumagai and Oba's point charges (Phys. Rev. B 89, 195205) in the crystal's calculated static permittivity. Bader charges are from critic2, with the smooth valence density summed in the whole density's basins, so they can differ from all-electron ones. The warm-ups start from neutral atoms' density, which in a charged cell draws a harmless warning from VASP's mixer (BRMIX).", "definitions": "A positive shift is to a higher binding energy. It's that between two peaks of one sample, with one Fermi level, in the limit of few defects. A defect that moves the Fermi level also moves all the peaks together, which isn't counted. A charged defect's own potential is counted, with no screening by free carriers or by a nearby defect of the other sign. The initial-state part is from the Kohn–Sham core level in the ground state, and the screening part is the rest, which is negative where the electrons screen the hole better than at the reference. The final state is the one that an SCF with a closed shell reached, and there are no satellites, widths or intensities. Few atoms lie beside a dilute defect, so a shift doesn't show that its peak could be seen. A small v is a vacancy.", "lab_check": "This method missed its lab check, whose mark was a mean miss of 25%. On 36 shifts of a host's atom with one or two known bonds changed, r²SCAN's mean miss was 0.63 eV, or 56% of the measured shifts' mean size (59% in HSE06 and 52% in PBEsol). Of the 34 that were measured at 0.3 eV or more, it gave 33 the right sign and 1 almost no shift, but it gave the smaller shift of Si–H in silicon the wrong sign. All are lines of O, C, Si, Ge or As, so no metal's line was checked, and none was measured at a lone defect in a bulk crystal. They are of the same bond at a surface, at an interface or in a film, where its strain, screening and charge differ. Our shift was too large in 13 of the 14 where our defect was charged (mostly O–H), and too small in 15 of the 22 where it was neutral. On 6 shifts between two forms of a guest, mostly in heavily doped or implanted samples, r²SCAN's mean miss was 2.55 eV (89%), with every sign right. Most of that miss is from two shifts in SiO₂ between forms of opposite charge, which it made about 2.5 times too large.", "known_error": "In our tests in r²SCAN, a cell about twice as large moved 35 shifts at 16 charged defects by a mean 0.02 eV (1.5% of their mean size) and at most 0.08, and 12 shifts at 6 neutral ones by a mean 0.04 eV (6%) and at most 0.15, at a deep defect in silicon. A cutoff of 600 eV with harder PAW files for the light elements moved 20 shifts by a mean 0.01 eV (0.7%). Like atoms' core levels in the perfect cells differ by up to 0.04 eV, and mostly by under 0.01, so a shift of under 0.1 eV means little. Searching 61 defects again, with three times the random moves, found a lower state at 7 of their 183 stable charges (4%).", "notes": ["Any electrons in the empty site are counted in its neighbours' Bader charges, and can be shared out unevenly among like atoms, so only their sum is reliable.", "With one k-point, atoms that should be alike beside a deep defect in silicon can differ in their places and shifts, and the most shifted of them is the one given. This host's narrow gap probably gives it the same error.", "In our test on one pair of gas molecules, the frozen core of this PAW file for B made the B 1s shift 7% larger than all-electron ΔSCF's in PySCF.", "This PAW file for As freezes the shallow 3d shell that holds the hole, which can put its shifts off, above all beside O or F. "], "lines": [{"line": "B 1s", "atom": "B1", "which": "the defect's own B", "neighbours_in_r²SCAN": "3 As at 2.05 to 2.06 Å", "Bader_charge_in_r²SCAN_e": 0.18, "against": "the line of B_Ga(0) in the same crystal", "no_value": {"r²SCAN": "With the core hole, the far atoms feel about half of the usual charge or less, by a rough test of ours. So unless a filled defect level is only polarised, the valence band may have given the defect much of an electron, leaving a hole spread over the cell, whose energy this cell can't give."}}, {"line": "As 3d", "atom": "As4", "which": "the As whose bonds the defect changes most, or one of several such, which is on or near a site of its own, 2.1 Å from the nearest part of the defect", "neighbours_in_r²SCAN": "1 B at 2.05 Å and 3 Ga at 2.51 to 2.52 Å", "Bader_charge_in_r²SCAN_e": -0.52, "against": "the line of As in the perfect crystal", "shift_eV": {"r²SCAN": 0.54, "HSE06": 0.56, "PBEsol": 0.47}, "agreement_between_methods": "The three methods agree on the sign. They span 0.09 eV, or 17% of their mean size.", "parts_in_r²SCAN_eV": {"initial_state": 0.53, "screening": 0.01}, "alignment_and_images_included_in_r²SCAN_eV": 0.09, "reference_sites_in_r²SCAN": [{"neighbours": "4 Ga at 2.45 Å", "Bader_charge_e": -0.67}]}, {"line": "Ga 2p", "atom": "Ga2", "which": "the Ga whose bonds the defect changes most, or one of several such, which is on or near a site of its own, 2.0 Å from the nearest part of the defect", "neighbours_in_r²SCAN": "3 As at 2.50 to 2.62 Å and 1 Ga at 2.90 Å", "Bader_charge_in_r²SCAN_e": 0.45, "against": "the line of Ga in the perfect crystal", "shift_eV": {"r²SCAN": -0.02, "HSE06": 0.03, "PBEsol": -0.02}, "agreement_between_methods": "The three methods agree that it's within 0.1 eV of zero. They span 0.05 eV.", "parts_in_r²SCAN_eV": {"initial_state": 0.1, "screening": -0.12}, "alignment_and_images_included_in_r²SCAN_eV": 0.09, "reference_sites_in_r²SCAN": [{"neighbours": "4 As at 2.45 Å", "Bader_charge_e": 0.67}]}], "structure_in_r²SCAN": {"shape": "One B lies 0.63 Å from a 4-fold site of Ga, with 3 As at 2.05 to 2.06 Å. A 4-fold site of As is empty, 3.08 Å from the B. Of the host's other atoms, these have drawn together: Ga–Ga from 4.01 to 2.90 Å.", "largest_force_eV_per_Å": 0.03, "triplet_above_the_closed_shell_at_this_structure_and_k_point_eV": 1.09, "references": {"B_Ga(0)": "One B lies on a 4-fold site of Ga, with 4 As at 2.17 Å."}, "primitive_cell_Å": ["2.8340 -2.8341 0.0000", "-2.8340 0.0000 -2.8340", "2.8340 2.8341 0.0000"], "supercell_matrix": [[3, 6, 3], [3, 0, 3], [3, 0, -3]], "nearest_image_Å": 17}, "run_times": ["r²SCAN relaxation in VASP, with core levels and a triplet's single point, 2 runs (215 to 216 atoms): 966 to 1,408 s each on 16 vCPUs (AMD EPYC).", "r²SCAN relaxation of the perfect cell in VASP, with core levels (216 atoms): 655 s on 16 vCPUs (AMD EPYC).", "r²SCAN single point in VASP, and its Bader charges in critic2, 3 runs (215 to 216 atoms): 948 to 1,002 s each on 16 vCPUs (AMD EPYC, Intel Xeon).", "r²SCAN single points without a core hole and with each, in VASP, from a semilocal warm-up, 5 runs (215 to 216 atoms): 691 to 1,792 s each on 16 vCPUs (AMD EPYC).", "HSE06 single point without a core hole, in VASP, from a semilocal warm-up, 4 runs (215 to 216 atoms): 1,531 to 2,855 s each on 16 vCPUs (AMD EPYC).", "HSE06 single point with a core hole, in VASP, from a semilocal warm-up, 4 runs (215 to 216 atoms): 1,613 to 2,977 s each on 16 vCPUs (AMD EPYC, Intel Xeon).", "PBEsol single points without a core hole and with each, in VASP, from a semilocal warm-up, 4 runs (215 to 216 atoms): 564 to 838 s each on 16 vCPUs (AMD EPYC).", "PBEsol single point without a core hole, in VASP, from a semilocal warm-up (216 atoms): 140 s on 16 vCPUs (Intel Xeon)."]}